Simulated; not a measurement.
{"formula": "Rb3Sc2HfTe6", "space_group": "C2/m", "property": "plasma frequency and Fermi velocity", "method": {"name": "r²SCAN+rVV10", "program": "The DFT code and BoltzTraP2 26.3.1", "known_error": "In our tests on 28 metals, its plasma frequencies missed the measured ones by 13% in the median and were mostly too high, most of all in the magnets Fe and FeSn, at 1.7 and 2.6 times the measured."}, "notes": ["BoltzTraP2 interpolated the bands from 438 irreducible k-points. The sums over the Fermi surface are at 300 K, without spin–orbit coupling. The plasma frequency is Drude's, unscreened. All electrons are taken to have one mean free path λ, which isn't calculated. Correlations that make electrons heavier are left out."], "values": {"plasma_frequency_eV": 1.88, "rms_fermi_velocity_1e5_m_per_s": 3.12, "resistivity_times_mean_free_path_1e-16_ohm_m2": 45.9, "lowest_plasma_frequency_eV": 0.91, "highest_plasma_frequency_eV": 2.23, "resistivity_times_mean_free_path_along_best_axis_1e-16_ohm_m2": 33.6, "resistivity_times_mean_free_path_along_worst_axis_1e-16_ohm_m2": 171}, "structure": {"cell": {"a": 7.359, "b": 12.747, "c": 8.797, "beta": 106.19}, "sites": [["Rb", "2a", 0, 0, 0], ["Rb", "4g", 0, 0.3315, 0], ["Sc", "4h", 0, 0.1664, 0.5], ["Hf", "2d", 0, 0.5, 0.5], ["Te", "4i", 0.2355, 0, 0.694], ["Te", "8j", 0.2291, 0.3353, 0.6932]], "relaxed_in": "r²SCAN+rVV10", "starting_structure": "a calculated one from the Alexandria database"}, "ground_state": {"method": "r²SCAN+rVV10", "program": "dft", "energy_above_hull_meV_per_atom": 21, "magnetic_order": "none"}, "notes_on_the_results": {"notes": ["The plasma frequency is 2.23 eV along b, 2.20 along a and 0.91 normal to the ab plane, with a root mean square of 1.88. On their own k-mesh, these sums have 0.46 states per eV and atom at the Fermi level.", "The resistivity times λ is 33.6 × 10⁻¹⁶ Ω m² along b, 33.7 along a and 171 normal to the ab plane, with a harmonic mean of 45.9.", "The remaining notes are on the crystal's structure and ground state.", "The ground state's Fermi level lies about 0.3 eV above a gap of about 1.0 eV, with 1 electron between them for every 12 atoms."]}, "run_times": {"this_property": ["r²SCAN+rVV10 single point with band energies, 5 runs (12 atoms, 108 k-points): from 18 s (bands at 63 k-points) to 67 s (bands at 320 k-points) on 16 vCPUs (Intel Xeon), summing to 3.9 min.", "BoltzTraP2, band interpolation and Boltzmann transport, 3 runs (12 atoms, 3 bands): from 2 s (63 irreducible k-points) to 3 s (438 irreducible k-points) on 4 vCPUs (AMD EPYC), summing to 7 s.", "Together these used 63 vCPU-minutes."]}}